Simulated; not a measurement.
{"formula": "Na3LiWO5", "space_group": "P-1", "property": "spin–orbit splittings at the band edges", "method": {"name": "r²SCAN with spin–orbit coupling", "program": "dft", "known_error": "In our tests on 11 semiconductors with no atom heavier than tellurium, r²SCAN's split-off energies were typically 5% under the measured ones (in Carrier and Wei, arXiv:cond-mat/0403409), while its gaps are usually too narrow, and its spin splittings have had only one test against measurement (Sakano et al., arXiv:1205.3005)."}, "notes": ["The bands, and so the gap, were made self-consistent with spin–orbit coupling, with no atom moved.", "The crystal has an inversion, which with time reversal keeps every level twofold, so no band's spins are split.", "Coordinates of k are in the reciprocal axes of the conventional cell.", "The remaining notes are on the crystal's structure and ground state.", "In a wide-gap oxide of Ti, V, Nb, Ta, Mo or W, the gap in r²SCAN is typically 0 to 15% below the measured edge of absorption, by our tests."], "structure": {"cell": {"a": 5.612, "b": 5.996, "c": 7.48, "alpha": 76.5, "beta": 71.82, "gamma": 73.55}, "sites": [["Na", "2i", 0.019, 0.2466, 0.4896], ["Na", "2i", 0.174, 0.0541, 0.1143], ["Na", "2i", 0.2009, 0.5477, 0.0995], ["Li", "2i", 0.3901, 0.8574, 0.6556], ["W", "2i", 0.4007, 0.3392, 0.7077], ["O", "2i", 0.1472, 0.1676, 0.772], ["O", "2i", 0.1518, 0.6201, 0.7749], ["O", "2i", 0.3455, 0.9202, 0.3931], ["O", "2i", 0.3492, 0.4496, 0.4236], ["O", "2i", 0.4879, 0.2686, 0.9325]], "relaxed_in": "r²SCAN", "starting_structure": "a calculated one from the Materials Project"}, "values": {"r²SCAN_gap_without_the_coupling_eV": 3.95, "r²SCAN_gap_with_the_coupling_eV": 3.85, "valence_top_at": "zone-boundary point k = (0.5, 0, 0)", "conduction_bottom_at": "zone-boundary point k = (0.5, 0, 0)", "valence_spin_splitting_meV": 0, "valence_spin_splitting_coefficient_α_eV_Å": 0, "conduction_spin_splitting_meV": 0, "conduction_spin_splitting_coefficient_α_eV_Å": 0}, "ground_state": {"method": "r²SCAN", "program": "dft", "energy_above_hull_meV_per_atom": 0, "magnetic_order": "none"}, "notes_on_the_results": {"notes": ["Without the coupling, the conduction edge at the zone-boundary point k = (0.5, 0, 0) has three levels within 202 meV. With it, the second pair of levels there lies 228 meV higher than the first, and the third 298 meV higher. The closest fit to one threefold level has a split-off energy of 180 meV. That doesn't count as a value, since without the coupling another level lies only 285 meV beyond them, and may be among those pairs.", "Without the coupling, the valence edge isn't a threefold level that lies clear of the other bands, so it gets no split-off energy."]}, "run_times": {"this_property": ["r²SCAN+SOC single point with band energies (20 atoms, 48 k-points, with a search for the band edges over many further k-points): 15 s on 16 vCPUs (AMD EPYC)."]}}